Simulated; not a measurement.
{"formula": "Cr2Mn", "space_group": "I4/mmm", "property": "magnetic ground state among collinear orders", "method": {"name": "r²SCAN", "program": "dft", "known_error": "On metals of V to Ni other than oxides and halides in our tests, it told rightly whether a magnet has a net moment or is an antiferromagnet in 82 of 96, made strong magnets' net moments 14% too large on average, and gave moments to 13 of 22 that have no magnetic order. Its competing phases and elements may have used any of our builds. Put on one zero, their energies agreed within 0.13 meV per atom in nine of ten, but about one magnetic run in fifty ended in another state."}, "notes": ["The moments are spins alone, and a site's is that within a sphere whose radius is about 0.4 of its atom's shortest bond.", "r²SCAN puts the magnetic metals Cr, Fe and Co too low in energy beside many of their compounds, so one that has been made can seem unstable, most of all where that element is among its competing phases.", "Plain r²SCAN's moments in the antiferromagnetic metals that we tested were about right where the measured ones are large, but 1 to 2 μB too high where those are about 2 μB or less. Plain r²SCAN also gives moments, small or large, to many metals that have no magnetic order.", "r²SCAN's large moments on Cr or Mn made several metals' volumes over 5% too large in our tests."], "caution": "Some of these results are doubtful; see the notes after them.", "values": {"magnetic_order": "antiferromagnetic", "kind_of_order_is_decided_in_this_method": true, "net_moment_μB_per_formula_unit": 0.0, "site_moments_μB": {"Cr": [2.86, -2.86], "Mn": [3.64, -3.64]}, "list_of_orders": [{"order": "the ground state's order (spins opposed in all of the Cr–Cr pairs at 2.61 Å, all of the Cr–Mn pairs at 2.63 Å and none at 3.11 Å)", "energy_meV_per_magnetic_atom": -371}, {"order": "Cr opposed to Mn (spins opposed in none of the Cr–Cr pairs at 2.61 Å, all of the Cr–Mn pairs at 2.63 Å and all at 3.11 Å) (2.1 μB on Cr)", "energy_meV_per_magnetic_atom": 0}, {"order": "spins opposed in half of the Cr–Cr pairs at 2.61 Å, half of the Cr–Mn pairs at 2.63 Å and none at 3.11 Å", "energy_meV_per_magnetic_atom": 8.4}]}, "structure": {"cell": {"a": 2.981, "c": 9.355}, "sites": [["Cr", "4e", 0, 0, 0.3321], ["Mn", "2a", 0, 0, 0]], "relaxed_in": "r²SCAN", "starting_structure": "a calculated one from the Alexandria database"}, "ground_state": {"method": "r²SCAN", "program": "dft", "energy_above_hull_meV_per_atom": 30}, "notes_on_the_results": {"notes": ["By their coarse meshes of k-points, the list's energies can be several meV off.", "Another structure of this formula, one from Alexandria in space group Cmcm, lies 7 meV per atom below the crystal.", "Spins are opposed in all of the Cr–Cr pairs at 2.61 Å and in all of the Cr–Mn pairs at 2.63 Å. The spins form alternating (001) layers, 1.6 Å apart.", "This is the lowest state found from 27 collinear starts. The list's distances and energies, per Cr or Mn atom, are from rougher runs with fewer k-points, on one structure close to the final one. With the two compared states relaxed and with the full k-points, this state lies 307 meV per Cr or Mn atom below the state whose large Mn spins are parallel. The list leaves out further states, from +41 up.", "In the relaxed state with parallel spins, an ion's moment is under half of its size here, so that difference isn't a coupling of the spins."]}}